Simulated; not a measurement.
{"formula": "CuAg2Au9", "space_group": "P4/mmm", "property": "relaxed structure and formation energy", "method": {"name": "r²SCAN", "program": "dft", "known_error": "On alloys and other crystals with few anions or none in our tests, it missed measured formation enthalpies by 0.05 eV per atom and volumes by 1.5% on average. Its competing phases and elements may have used any of our builds. Put on one zero, their energies agreed within 0.13 meV per atom in nine of ten, but about one magnetic run in fifty ended in another state."}, "notes": ["A learned potential took the relaxation's first steps, and DFT finished it. No distortion of lower symmetry was looked for, except any that an order of spins or orbitals brings, so the crystal may be unstable against one.", "The values with spin–orbit coupling rest on a further run, with no atom moved. All the others leave it out.", "The hull is built from a list of measured and predicted phases of these elements, in the same method. Most of those were relaxed by a learned potential and then loosely by DFT, which in a few left the potential's cell as it was.", "In our tests the cohesive energies of 22 transition metals missed by 0.4 eV per atom on average, and a compound carries its elements' errors in proportion.", "The states at the Fermi level are averaged over about 0.1 eV.", "A label such as Au1 counts that element's sites, in the structure's order.", "The formation energy is relative to fcc Cu, fcc Ag and fcc Au.", "Our list of phases has no other structure of this formula, so none was compared."], "structure": {"cell": {"a": 4.081, "c": 12.235}, "sites": [["Cu", "1a", 0, 0, 0], ["Ag", "2g", 0, 0, 0.3298], ["Au", "1c", 0.5, 0.5, 0], ["Au", "2e", 0, 0.5, 0.5], ["Au", "2h", 0.5, 0.5, 0.3296], ["Au", "4i", 0, 0.5, 0.159]], "relaxed_in": "r²SCAN", "before_relaxation": {"source": "a calculated one from the Alexandria database", "space_group": "P4/mmm", "cell": {"a": 4.135, "c": 12.371}, "sites": [["Cu", "1a", 0, 0, 0], ["Ag", "2g", 0, 0, 0.3299], ["Au", "1c", 0.5, 0.5, 0], ["Au", "2e", 0, 0.5, 0.5], ["Au", "2h", 0.5, 0.5, 0.3297], ["Au", "4i", 0, 0.5, 0.1589]]}}, "values": {"formation_energy_eV_per_atom": -0.043, "energy_above_hull_meV_per_atom": 9, "cohesive_energy_eV_per_atom": 3.41, "band_gap_eV": 0.0, "states_at_fermi_level_per_eV_per_atom": 0.27, "unenhanced_sommerfeld_coefficient_mJ_per_K2_per_mol_of_atoms": 0.63, "density_g_per_cm3": 16.72, "volume_Å3_per_atom": 16.98, "magnetic_order": "none", "formation_energy_with_spin_orbit_eV_per_atom": -0.047, "band_gap_with_spin_orbit_eV": 0.0, "states_at_fermi_level_with_spin_orbit_per_eV_per_atom": 0.27, "dimensions_of_bonding": 3, "is_polar": false, "nearest_neighbours_Å": {"Au–Au": 2.82, "Cu–Au": 2.82, "Ag–Au": 2.89}, "neighbours": {"Cu": "12 Au (8 at 2.82 and 4 at 2.89 Å) [cuboctahedron]", "Ag": "12 Au (4 at 2.89 and 8 at 2.92 Å) [cuboctahedron]", "Au1": "8 Au at 2.82 Å and 4 Cu at 2.89 Å [cuboctahedron]", "Au2": "8 Au (4 at 2.89 and 4 at 2.92 Å) and 4 Ag at 2.92 Å [cuboctahedron]", "Au3": "4 Ag at 2.89 Å and 8 Au at 2.92 Å [cuboctahedron]", "Au4": "2 Cu at 2.82 Å, 8 Au (2 at 2.82, 4 at 2.89 and 2 at 2.92 Å) and 2 Ag at 2.92 Å [cuboctahedron]"}, "lowest_mixture_of_other_formulas": [{"formula": "AgAu3", "space_group": "Pm-3m", "share_of_atoms": 0.6, "formation_energy_eV_per_atom": -0.06, "structure_is_from": "the Materials Project"}, {"formula": "CuAu2", "space_group": "I4/mmm", "share_of_atoms": 0.25, "formation_energy_eV_per_atom": -0.046, "structure_is_from": "Alexandria"}, {"formula": "AgAu8", "space_group": "I4/mmm", "share_of_atoms": 0.15, "formation_energy_eV_per_atom": -0.028, "structure_is_from": "Alexandria"}], "energy_above_that_mixture_meV_per_atom": 9}, "notes_on_the_results": {"notes": ["No lower state came from starting with parallel spins."]}, "run_times": {"relaxation_and_ground_state": ["The learned potential PET-MAD, first guess at the structure, which DFT may not use (12 atoms): 16 s on 4 vCPUs (AMD EPYC).", "r²SCAN single point, 5 runs (12 atoms): from 11 s (144 k-points, light settings) to 40 s (432 k-points) on 4 vCPUs (Intel Xeon), summing to 2.1 min.", "r²SCAN relaxation (12 atoms, 243 k-points, 5 steps): 15 s on 16 vCPUs (Intel Xeon).", "r²SCAN single point with band energies (12 atoms, 256 k-points, bands at 130 k-points): 12 s on 16 vCPUs (AMD EPYC).", "r²SCAN single point with density of states (12 atoms, 147 k-points, 1,176-point k-mesh for the density of states): 11 s on 16 vCPUs (Intel Xeon).", "r²SCAN+SOC single point with density of states (12 atoms, 147 k-points, 1,176-point k-mesh for the density of states): 26 s on 16 vCPUs (AMD EPYC).", "Together these used 27 vCPU-minutes."]}}